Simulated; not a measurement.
{"formula": "Ba2CaMnFe2F14", "space_group": "C2/c", "property": "refractive index and optical absorption", "method": {"name": "r²SCAN+U by independent particles, moved to HSE06's gap, without excitons, local fields, phonons or spin–orbit coupling", "program": "dft", "known_error": "We have no test on magnets, and in our tests on 54 other crystals with direct gaps over 1.2 eV, it missed the refractive index measured below the gap by 3% on average."}, "notes": ["In a magnet one shift for all transitions is crude, and those within an ion's own shell, which colour many such crystals, are missing.", "The onsets share the error of HSE06's gap. In our tests on 44 magnetic insulators of 3d metals, HSE06 missed the measured gap, mostly an edge of absorption, by 0.7 eV on average, and was usually too wide.", "Coordinates of k are in the reciprocal axes of the conventional cell.", "The remaining notes are on the crystal's structure and ground state.", "In our tests on five chlorides and bromides, the gap in r²SCAN with a U was up to 1.5 eV too narrow. We have tested no fluoride, whose gap may be several eV too narrow.", "r²SCAN+U can choose the wrong magnetic order, or give one to a crystal that really has none."], "caution": "The crystal's structure or ground state is in some doubt; see the notes after the results.", "structure": {"cell": {"a": 13.727, "b": 5.388, "c": 14.984, "beta": 91.39}, "sites": [["Ba", "8f", 0.1921, 0.4522, 0.1221], ["Ca", "4e", 0, 0.9428, 0.25], ["Mn", "4a", 0, 0, 0], ["Fe", "8f", 0.1192, 0.4947, 0.3761], ["F", "8f", 0.0106, 0.4029, 0.6565], ["F", "8f", 0.0557, 0.0957, 0.1226], ["F", "8f", 0.085, 0.3223, 0.4839], ["F", "8f", 0.126, 0.2161, 0.2966], ["F", "8f", 0.1279, 0.2014, 0.9517], ["F", "8f", 0.161, 0.2869, 0.7778], ["F", "8f", 0.2528, 0.4436, 0.4108]], "relaxed_in": "r²SCAN+U (U = 1.7 eV on Mn and 2.5 eV on Fe)", "starting_structure": "a calculated one from the Materials Project"}, "values": {"refractive_index_at_long_wavelengths": 1.58, "electronic_permittivity": 2.48, "refractive_index_at_589_nm": 1.61, "refractive_index_at_589_nm_by_polarisation": {"at 40° from a": 1.57, "at 38° from c": 1.63, "along b": 1.63}, "birefringence_at_long_wavelengths": 0.027, "birefringence_at_589_nm": 0.057, "abbe_number": null, "onset_of_direct_absorption_at_1_per_μm_eV": 2.74, "onset_above_band_gap_eV": 0.01, "onset_of_direct_absorption_at_10_per_μm_eV": 2.75, "direct_absorption_at_589_nm_per_μm": 0, "efficiency_of_an_ideal_solar_cell_0.5_μm_thick_by_direct_absorption_percent": 4.5}, "ground_state": {"method": "r²SCAN+U", "program": "dft", "energy_above_hull_meV_per_atom": 0, "magnetic_order": "ferrimagnetic", "kind_of_order_is_decided_in_this_method": false}, "notes_on_the_results": {"notes": ["Every transition is moved up by 1.08 eV, which makes the least direct gap 2.74 eV, as in HSE06. That is also its band gap, to within 0.02 eV.", "The transition across r²SCAN+U's least direct gap, at the zone-boundary point k = (0.5, 0.5, 0), is weak: its Kane energy 2|p|²/m is 0.05 eV, as a mean over polarisations. Several states lie at each end, and the Kane energy is summed over those at one end. No transition at that point up to 3.0 eV higher has a mean Kane energy of 1 eV. But absorption is strong just above that gap, so the transition across the least direct gap doesn't describe the edge.", "Some polarisation reaches 1 per μm at 2.74 eV, and at 2.84 eV all of them do, a spread of 0.10 eV. The first polarisation lies at 37° from c and the last at 23° from a, 75° apart.", "Up to 10 eV, the mean ε₂, smoothed by 0.1 eV, has peaks of 0.48 at 3.5 eV, 0.28 at 4.4 eV, 0.91 at 7.7 eV and 0.87 at 8.8 eV.", "The mean index rises by 0.0666 from 656 to 486 nm, for an Abbe number of 9.2, which doesn't count, since the crystal absorbs at or near those wavelengths.", "Sunlight (AM1.5G) offers 3.8 mA/cm² above the band gap of 2.72 eV, of which a film 500 nm thick on a mirror, with no reflection at its front, absorbs 2.0. With only the radiative loss of a perfect absorber with that gap, a film's efficiency would be 4.5%.", "The remaining notes are on the crystal's structure and ground state.", "The magnetic order is undecided, since the lowest states are too close to rank with confidence."]}, "run_times": {"this_property": ["HSE06 single point with band energies (40 atoms, 12 k-points, bands at 3 k-points, spin-polarised): 51 s on 32 vCPUs (AMD EPYC).", "r²SCAN+U single point with independent-particle optics (40 atoms, 80 k-points, 40-point k-mesh for the optics, 359 bands, k·p interpolation between the k-points, spin-polarised): 2.5 min on 16 vCPUs (AMD EPYC).", "r²SCAN+U single point with independent-particle optics (40 atoms, 80 k-points, 1 k-point for the optics, 117 empty bands, spin-polarised): 2.5 min on 16 vCPUs (AMD EPYC).", "Together these used 1.8 vCPU-hours."]}}